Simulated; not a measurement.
{"formula": "SrZn2Sn2", "space_group": "P2_1/m", "property": "surface energy and work function", "of": {"face": "(0 0 1)", "terminations": ["half a plane of Sr, with Sn at 1.30 Å beneath it as cut", "half a plane of Sr, with Zn at 1.32 Å beneath it as cut"]}, "method": {"name": "r²SCAN on a slab", "program": "dft", "known_error": "In our r²SCAN tests, work functions were 0.2 eV too low on average and up to 0.7 (37 faces of 16 crystals), and five elements' mean surface energies within 21% of measurement; compounds' are untested."}, "notes": ["The surface stress is rough: in our test on one face of a metal, it went from 0.8 to 1.9 N/m with the mesh and the thickness.", "The cut leaves half of one plane on each side, and a face that ends in a whole plane can have very different values.", "The cut breaks 18.6 Sr–Sn (3.48 to 3.73 Å), 18.6 Sr–Zn (3.46 to 3.84 Å) and 4.6 Zn–Sn (2.62 Å) bonds per nm², for the two new faces together.", "The slab's two sides differ, so its energy and stress are their means, and any pair of numbers is in the order of the terminations.", "The slab is bare and stoichiometric. A learned potential (PET-OMat) chose its cut and starting positions, from which r²SCAN relaxed it, with its middle held. A reconstruction may have been missed, and no other thickness was tried.", "The values leave out spin–orbit coupling."], "values": {"mean_surface_energy_J_per_m2": 0.95, "work_function_eV": [3.05, 3.03], "mean_tensile_surface_stress_averaged_over_directions_N_per_m": 0.6, "outer_atoms_move_out_from_slab_middle_A": [{"Sr": -0.46}, {"Sr": -0.32}]}, "structure": {"cell": {"a": 4.684, "b": 4.593, "c": 11.295, "beta": 90.91}, "sites": [["Sr", "2e", 0.2346, 0.25, 0.2456], ["Zn", "2e", 0.2486, 0.25, 0.6377], ["Zn", "2e", 0.7874, 0.25, 0.9987], ["Sn", "2e", 0.2871, 0.25, 0.8697], ["Sn", "2e", 0.7458, 0.25, 0.5017]], "relaxed_in": "r²SCAN", "starting_structure": "a calculated one from the Materials Project", "slab": {"atoms": 20, "thickness_A": 11.3, "surface_cell": {"a": 4.59, "b": 9.37, "gamma": 90.0}}}, "ground_state": {"method": "r²SCAN", "program": "dft", "energy_above_hull_meV_per_atom": 0, "magnetic_order": "none"}, "notes_on_the_results": {"notes": ["Another cut of this face gives 0.82 J/m², as the mean of its two sides."]}, "run_times": {"this_property": ["The learned potential PET-OMat, first guess at the structure, which DFT may not use (10 atoms): 7 s on 4 vCPUs (Intel Xeon).", "The learned potential PET-OMat, screening and relaxations of candidate slabs, 3 runs (at most 112 atoms): from 33 s (1 face) to 4.6 min (15 faces) on 16 vCPUs (AMD EPYC), summing to 6.3 min.", "r²SCAN relaxation in a fixed cell, 5 runs (cell with vacuum): from 14 s (10 atoms, 64 k-points, 4 steps) to 1.7 min (40 atoms, 18 k-points, 7 steps) on 16 vCPUs, summing to 5.3 min.", "r²SCAN single point, 9 runs: from 32 s (10 atoms, 144 k-points, cell with vacuum) to 2.4 min (40 atoms, 45 k-points, cell with vacuum) on 16 vCPUs (Intel Xeon), summing to 8.0 min.", "Together these used 5.2 vCPU-hours.", "These runs were for 5 cuts of its faces together."]}}